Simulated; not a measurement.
{"step": "SiClI* → SiI* + Cl*", "face": "Ti₅Si₃(0001)", "about": "Part of a network of reactions for the thermal atomic layer deposition of Ti5Si3 on itself. The slab was cut from the crystal at rev-vdW-DF2's lattice (a = 7.444, c = 5.105 Å), and is 7.7 Å thick, with its lowest 53% of atoms held and Si and Ti outermost. In rev-vdW-DF2 it had the lowest surface energy of 13 endings of 3 low-index faces that aren't polar, each in its smallest cell, at chemical potentials midway between those of the film's equilibria with its two neighbouring solids. It's a magnet in rev-vdW-DF2, with up to 0.3 μB on an atom, and the learned potentials that proposed its structures take no spin. In rev-vdW-DF2's tests of this slab with Cl, CO and an adatom, a finer k-mesh than the energies' moved an energy of adsorption by up to 0.005 eV (0.2%), and more held layers by 0.08 eV (3.8%), where the percentages are of those energies' mean size. The moments lie in the slab's held underside, and the calculated crystal has none. They vary by a few μB a cell with the method and the k-mesh, at little cost in energy. r²SCAN+rVV10 would make the clean slab a stronger magnet, and 10 meV an atom lower than without spin, but that state isn't used.", "method": "Plane-wave PAW DFT in our DFT code. rev-vdW-DF2 made the structures and vibrations, from starts that learned potentials proposed, and r²SCAN+rVV10, optB88-vdW and RPBE are single points on those structures. optB88-vdW is close kin to rev-vdW-DF2, so their agreement shows little, and RPBE has no dispersion, so it binds large fragments too weakly. A star marks what is adsorbed. Each fragment is alone in its cell on a clean face, where a film that grows is crowded and rough. Energies are electronic, with no zero-point energy unless they say so. The slab is Ti54Si36, with its lowest 48 atoms held, in a cell of 1.44 nm² by 25 Å, with a dipole correction. Its k-mesh is 2×2 shifted for structures and 3×3 shifted for energies, which are extrapolated from a Gaussian smearing of 0.2 eV. Each energy had a search for lower electronic states. rev-vdW-DF2's also tested for a magnet, and the other methods have spin only where it found one. Wavenumbers are with the slab held still, so by the reduced mass the stretch of a bond to one of its atoms is too low, by up to about half where that atom is much the lighter. Reactants and products are each at their lowest found, and apart, from runs that aren't among those timed here. Atoms count as bonded within 1.22 times the sum of their covalent radii plus 0.1 Å, and hollows of different stacking aren't told apart.", "search": "The learned potential PET-MAD began 18 scans and 40 guesses with the bonds half made, and refined the lowest, which it also tried at 24 other places. Another learned potential climbed from 32 copies of the lowest tops. DFT tried 2 of the lowest paths, and a lower one may exist. Moves between sites and conformers are taken to be faster than the step. One calculator jumped between all these structures, which is the likely cause of any warning on its trajectory's energy.", "known_errors": ["Against 15 barriers of small molecules on Ru, Rh, Ir and NiAl, derived from measurements (three are those of functionals that match molecular beams, one of them RPBE), the mean absolute error was 0.41 eV (46% of the mean size) in rev-vdW-DF2, 0.50 (55%) in r²SCAN+rVV10, 0.35 (39%) in optB88-vdW and 0.16 (18%) in RPBE. On average rev-vdW-DF2 put the 7 from the gas 0.56 eV (77%) too low, the 5 splittings on the surface 0.29 eV (31%) too low and the 3 recombinations 0.28 eV (22%) too high. In rev-vdW-DF2, 29 differences between them of over 0.2 eV (0.87 on average) were 58% off, and 86% had the right sign. So rev-vdW-DF2 missed our pass mark (0.2 eV and 25%, with differences under 50% off and 85% right in sign). RPBE met it. Trends between faces are barely tested. No measured case had a halogen, a precursor or a large ligand, or was on Mo or a silicide.", "A random 162 steps were searched again on PET-MAD alone, about three times as hard and from another seed. In rev-vdW-DF2 its top was over 0.1 eV lower (about 14% of a typical barrier) in 24, and that much higher in 11. Only 10 of the lower ones were converged saddles that lead to the products, and those were at most 0.5 eV lower.", "As a test of the program alone, VASP made r²SCAN+rVV10 single points on the same structures for 1099 steps of smaller fragments without spin. Its barriers differed from our DFT code's by a mean 0.004 eV (0.6% of their mean size), and by at most 0.03."], "outcome": "On the lowest proposed path DFT found no saddle, and its products relaxed straight back to the reactants. The path may rise further, so the barrier is a lower bound for it. The top is no stationary point: DFT relaxed it with its reacting coordinates held where PET-MAD's path was highest, and with springs on any other bond within the adsorbate that was about to part.", "top_above_the_reactants_eV": {"rev-vdW-DF2": 0.24, "r²SCAN+rVV10": 0.29, "optB88-vdW": 0.22, "RPBE": 0.24, "range": "0.07 eV, 28% of their mean size (0.07 eV without RPBE)"}, "reaction_energy_eV": {"rev-vdW-DF2": -0.95, "r²SCAN+rVV10": -1.0, "optB88-vdW": -0.92, "RPBE": -0.78, "range": "0.22 eV, 24% of their mean size (0.08 eV without RPBE)", "signs": "agree"}, "rates": {"about": "By transition-state theory, at kT/h over the highest in free energy of the top and the two sides, with no tunnelling, diffusion or count of equivalent paths. Where two fragments meet, a constant is per site, and is to be multiplied by both coverages. The adsorbate's atoms vibrate harmonically on a rigid slab, with imaginary modes and those under 50 cm⁻¹ raised to that, which understates the entropy of what is loosely bound.", "°C": [200, 300, 400], "forward": {"rev-vdW-DF2_zero_point_change_to_the_top_eV": -0.01, "rev-vdW-DF2_prefactor_over_the_top_at_300_°C_per_s": "6.6e+12", "log10_rate_constant_per_s": {"rev-vdW-DF2": [10.3, 10.8, 11.1], "r²SCAN+rVV10": [9.9, 10.4, 10.8], "optB88-vdW": [10.6, 11.0, 11.3], "RPBE": [10.3, 10.8, 11.1], "range": [0.7, 0.6, 0.5], "range_without_RPBE": [0.7, 0.6, 0.5]}}, "backward": {"rev-vdW-DF2_zero_point_change_to_the_top_eV": -0.01, "rev-vdW-DF2_prefactor_over_the_top_at_300_°C_per_s": "6.1e+12", "log10_rate_constant_per_s": {"rev-vdW-DF2": [0.1, 2.4, 3.9], "r²SCAN+rVV10": [-0.8, 1.6, 3.3], "optB88-vdW": [0.8, 2.9, 4.4], "RPBE": [2.0, 3.9, 5.2], "range": [2.8, 2.3, 1.9], "range_without_RPBE": [1.6, 1.3, 1.1]}}}, "in_rev-vdW-DF2": {"apart": {"SiClI*": "Cl to 1 Ti; Si to 3 Ti; I to 1 Ti", "Cl*": "Cl to 3 Ti", "SiI*": "Si to 1 Si and 3 Ti; I to 1 Ti"}, "along_the_path": {"before": {"eV_against_the_top_on_the_structures_mesh": -0.25, "parting_Cl1–Si2_Å": 2.24, "bonded": "Cl to 1 Ti; Si to 3 Ti; I to 1 Ti"}, "top": {"eV_against_the_top_on_the_structures_mesh": 0.0, "parting_Cl1–Si2_Å": 3.03, "bonded": "Cl to 1 Ti; Si to 1 Si and 3 Ti; I to 1 Ti"}}, "at_the_top": {"bonds_to_the_slab_Å": {"Cl1–Ti(s)": [2.29], "Si2–Ti(s)": [2.38, 2.66, 2.96], "Si2–Si(s)": [2.79], "I3–Ti(s)": [2.94]}, "own_bonds_Å": {"Si2–I3": 2.51}, "bader_charge_e": -1.11, "bader_charges_e": {"Cl1": -0.6, "Si2": -0.1, "I3": -0.41}, "work_function_eV": {"clean": 4.54, "with_it": 4.75}, "d_band_centre_of_the_bonded_atoms_when_clean_eV": 0.95, "moment_of_the_cell_μB": {"clean": 2.07, "with_it": 0.61}, "largest_move_of_a_slab_atom_Å": 0.36, "wavenumbers_cm-1": "24 42 57 82 97 112 204 274 393", "structure_Å": "Cl1 0.00 0.00 2.40; Si2 -0.28 2.94 1.70; I3 1.93 3.35 2.82; Ti(s) -0.02 0.43 0.15; Ti(s) -1.66 3.17 -0.22; Ti(s) 1.66 3.17 -0.10; Si(s) -0.04 5.12 -0.01"}}, "doubts": ["Some of these results are doubtful; see the notes after them."], "notes_on_the_results": {"doubts": ["SiClI* has no spin in r²SCAN+rVV10, which would make the slab a stronger magnet. Its energy includes rev-vdW-DF2's change with spin less the clean slab's, of -0.01 eV.", "SiClI* had the program's warning on its electronic state: unconfirmed state.", "Cl* has no spin in r²SCAN+rVV10, which would make the slab a stronger magnet. Its energy includes rev-vdW-DF2's change with spin less the clean slab's, of -0.03 eV.", "Cl* had the program's warning on its electronic state: unconfirmed state.", "SiI* has no spin in r²SCAN+rVV10, which would make the slab a stronger magnet. Its energy includes rev-vdW-DF2's change with spin less the clean slab's, of -0.01 eV.", "SiI* had the program's warning on its electronic state: unconfirmed state.", "The top has no spin in r²SCAN+rVV10, which would make the slab a stronger magnet. Its energy includes rev-vdW-DF2's change with spin less the clean slab's, of -0.01 eV.", "The top had the program's warning on its electronic state: unconfirmed state."]}, "run_times": ["a search for a fragment's poses with the learned potential PET-MAD (93 atoms): 595 s on 16 vCPUs (Intel Xeon).", "a search for a step's saddles with the learned potential PET-MAD (93 atoms): 1,192 s on 16 vCPUs (AMD EPYC).", "rev-vdW-DF2 search for a saddle and its ends in our DFT code, with the learned potential PET-MAD choosing the steps, 2 runs (93 atoms): 1,502 to 4,618 s each on 16 vCPUs (AMD EPYC).", "rev-vdW-DF2 relaxation of a slab in our DFT code (90 atoms): 360 s on 16 vCPUs (AMD EPYC).", "rev-vdW-DF2 single point on a slab in our DFT code, with a search for lower electronic states, 5 runs (90 to 93 atoms): 38 to 9,352 s each on 16 vCPUs (AMD EPYC, Intel Xeon).", "r²SCAN+rVV10 single point on a slab in our DFT code, with a search for lower electronic states, 2 runs (90 to 93 atoms): 334 to 394 s each on 16 vCPUs (Intel Xeon).", "optB88-vdW single point on a slab in our DFT code, with a search for lower electronic states, 2 runs (90 to 93 atoms): 889 to 2,606 s each on 16 vCPUs (AMD EPYC, Intel Xeon).", "RPBE single point on a slab in our DFT code, with a search for lower electronic states, 2 runs (90 to 93 atoms): 1,016 to 1,175 s each on 16 vCPUs (AMD EPYC).", "searches for saddles and their ends with a learned potential, and not DFT (93 atoms): 19 s on one shared H100.", "rev-vdW-DF2 force constants of an adsorbate by finite differences in our DFT code (93 atoms): 2,144 s on 16 vCPUs (Intel Xeon)."]}